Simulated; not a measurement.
{"material": "amorphous Zr₀.₇Si₀.₃O₂ on GaN", "family": "amorphous insulators on GaN and silicon carbide", "design": {"channel": "GaN", "host": "Zr", "guest": "Si", "share": 0.3, "nitrogen": 0}, "what": "one periodic stack of amorphous Zr₀.₇Si₀.₃O₂ and GaN(0001), with two interfaces", "formula": "Ga120Zr26H18N120O83Si11", "method": "Quenched from the melt with the learned potential PET-MAD, and partly relaxed in r²SCAN with the channel's inner planes held. The barriers use this stack's line-up, HSE06 edges for the channel, and dielectric-dependent PBE0 edges for the vibrating glass. The channel is two mirrored halves, whose backs are capped with hydrogen and face each other across a gap.", "check_against_measurements": {"summary": "Barriers for holes were compared with 18 photoemission values from three groups, mostly of simple oxides on GaN. A change of insulator within one group's values was 0.63 eV off, against 1.03 eV for predicting no change, but among the metal oxides alone it was hardly better than predicting no change. Barriers for electrons failed the same check (1.6 eV off, no better than no change), and oxynitrides, the interface's own dipole and the other properties are unchecked.", "properties": {"barrier for holes": {"bar": "missed, with an error in a change of 0.63 eV, where 0.5 was allowed and predicting no change gives 1.03", "least_change_taken_as_resolved": "0.65 eV"}}, "failed": {"barrier for electrons": "an error in a change of 1.63 eV, against a bar of 0.50 and 1.60 for predicting no change"}}, "known_limit": "Against 12 measured cases on GaN and SiC, ten of this method's conduction edges were within about 0.8 eV, as often high as low. MgO's was about 3 eV too low, and that of an oxide of Al and Ti 1.5 eV too high. So a change in the barrier for electrons between insulators was no better than predicting none.", "caveats": ["By our own rule, a cell is partly crystallised if its cations' strongest Bragg peak is over half a perfect crystal's. Glassy ones have 0.15 to 0.4 of it, and some lie between.", "The hybrid's gaps of these glasses can miss those of real films by about 2 eV either way. Silica's is 9.9 eV against a measured 8.9 (Afanas'ev and Stesmans, 2000), and MgO's barriers on GaN are 2.3 eV for holes and 0.1 for electrons, against a measured 1.2 and 2.8 (Supardan and colleagues, 2019)."], "against_photoemission": "This very pair wasn't compared. In the check's ZrO₂ on GaN, the insulator's conduction edge over the channel's valence edge is 0.32 eV below one group's measured value, and the barrier for holes is 0.75 eV above one group's measured value. This design may miss by another amount.", "quench_ps": 13.8, "partly_crystallised": false, "strongest_bragg_peak_of_the_cations": 0.248, "barriers_ev": {"electrons": 1.645, "holes": 1.426}, "r2scan_gap_at_one_k_point_ev": 2.418, "largest_force_left_ev_angstrom": 0.063, "structure_from_learned_potential": {"lattice_angstrom": [[9.567, 5.524, 0.0], [-9.567, 5.524, 0.0], [0.0, 0.0, 46.616]], "sites_fractional": [["Ga", 0.0004, 0.4994, 0.6019], ["Ga", 0.1662, 0.8322, 0.601], ["Ga", 0.0068, 0.0015, 0.6003], ["Ga", 0.17, 0.3384, 0.6013], ["Ga", 0.3369, 0.6738, 0.6037], ["Ga", 0.3351, 0.1696, 0.6027], ["Ga", 0.5014, 0.5029, 0.6017], ["Ga", 0.6743, 0.837, 0.6022], ["Ga", 0.5051, 0.0028, 0.6021], ["Ga", 0.6683, 0.334, 0.6033], ["Ga", 0.8348, 0.6675, 0.6008], ["Ga", 0.8397, 0.164, 0.6024], ["N", 0.1673, 0.6661, 0.5884], ["N", 0.3354, 0.0022, 0.5889], ["N", 0.1707, 0.1709, 0.5879], ["N", 0.3355, 0.5072, 0.5883], ["N", 0.5059, 0.8358, 0.5885], ["N", 0.5016, 0.334, 0.5886], ["N", 0.668, 0.6677, 0.5883], ["N", 0.8398, 0.0017, 0.587], ["N", 0.6734, 0.1684, 0.5893], ["N", 0.8339, 0.4984, 0.5881], ["N", 0.0018, 0.834, 0.587], ["N", 0.0007, 0.3338, 0.5883], ["Ga", 0.167, 0.6662, 0.5465], ["Ga", 0.3338, 0.0007, 0.5466], ["Ga", 0.1675, 0.1674, 0.5462], ["Ga", 0.3337, 0.5016, 0.5466], ["Ga", 0.5008, 0.8332, 0.5467], ["Ga", 0.5002, 0.3333, 0.5467], ["Ga", 0.6667, 0.6669, 0.5464], ["Ga", 0.8339, 0.0003, 0.5459], ["Ga", 0.6679, 0.1672, 0.5469], ["Ga", 0.8333, 0.4993, 0.5464], ["Ga", 0.0002, 0.8334, 0.5457], ["Ga", 0.9997, 0.3331, 0.5464], ["N", 0.0, 0.5, 0.5324], ["N", 0.1667, 0.8333, 0.5324], ["N", 0.0, 0.0, 0.5324], ["N", 0.1667, 0.3333, 0.5324], ["N", 0.3333, 0.6667, 0.5324], ["N", 0.3333, 0.1667, 0.5324], ["N", 0.5, 0.5, 0.5324], ["N", 0.6667, 0.8333, 0.5324], ["N", 0.5, 0.0, 0.5324], ["N", 0.6667, 0.3333, 0.5324], ["N", 0.8333, 0.6667, 0.5324], ["N", 0.8333, 0.1667, 0.5324], ["Ga", 0.0, 0.5, 0.4905], ["Ga", 0.1667, 0.8333, 0.4905], ["Ga", 0.0, 0.0, 0.4905], ["Ga", 0.1667, 0.3333, 0.4905], ["Ga", 0.3333, 0.6667, 0.4905], ["Ga", 0.3333, 0.1667, 0.4905], ["Ga", 0.5, 0.5, 0.4905], ["Ga", 0.6667, 0.8333, 0.4905], ["Ga", 0.5, 0.0, 0.4905], ["Ga", 0.6667, 0.3333, 0.4905], ["Ga", 0.8333, 0.6667, 0.4905], ["Ga", 0.8333, 0.1667, 0.4905], ["N", 0.1667, 0.6667, 0.4767], ["N", 0.3333, 1.0, 0.4767], ["N", 0.1667, 0.1667, 0.4767], ["N", 0.3333, 0.5, 0.4767], ["N", 0.5, 0.8333, 0.4767], ["N", 0.5, 0.3333, 0.4767], ["N", 0.6667, 0.6667, 0.4767], ["N", 0.8333, 1.0, 0.4767], ["N", 0.6667, 0.1667, 0.4767], ["N", 0.8333, 0.5, 0.4767], ["N", 0.0, 0.8333, 0.4767], ["N", 1.0, 0.3333, 0.4767], ["Ga", 0.1667, 0.6667, 0.4347], ["Ga", 0.3333, 1.0, 0.4347], ["Ga", 0.1667, 0.1667, 0.4347], ["Ga", 0.3333, 0.5, 0.4347], ["Ga", 0.5, 0.8333, 0.4347], ["Ga", 0.5, 0.3333, 0.4347], ["Ga", 0.6667, 0.6667, 0.4347], ["Ga", 0.8333, 1.0, 0.4347], ["Ga", 0.6667, 0.1667, 0.4347], ["Ga", 0.8333, 0.5, 0.4347], ["Ga", 0.0, 0.8333, 0.4347], ["Ga", 1.0, 0.3333, 0.4347], ["N", 0.0, 0.5, 0.421], ["N", 0.1667, 0.8333, 0.421], ["N", 0.0, 0.0, 0.421], ["N", 0.1667, 0.3333, 0.421], ["N", 0.3333, 0.6667, 0.421], ["N", 0.3333, 0.1667, 0.421], ["N", 0.5, 0.5, 0.421], ["N", 0.6667, 0.8333, 0.421], ["N", 0.5, 0.0, 0.421], ["N", 0.6667, 0.3333, 0.421], ["N", 0.8333, 0.6667, 0.421], ["N", 0.8333, 0.1667, 0.421], ["Ga", 0.0, 0.5, 0.379], ["Ga", 0.1667, 0.8333, 0.379], ["Ga", 0.0, 0.0, 0.379], ["Ga", 0.1667, 0.3333, 0.379], ["Ga", 0.3333, 0.6667, 0.379], ["Ga", 0.3333, 0.1667, 0.379], ["Ga", 0.5, 0.5, 0.379], ["Ga", 0.6667, 0.8333, 0.379], ["Ga", 0.5, 0.0, 0.379], ["Ga", 0.6667, 0.3333, 0.379], ["Ga", 0.8333, 0.6667, 0.379], ["Ga", 0.8333, 0.1667, 0.379], ["N", 0.1667, 0.6667, 0.3653], ["N", 0.3333, 1.0, 0.3653], ["N", 0.1667, 0.1667, 0.3653], ["N", 0.3333, 0.5, 0.3653], ["N", 0.5, 0.8333, 0.3653], ["N", 0.5, 0.3333, 0.3653], ["N", 0.6667, 0.6667, 0.3653], ["N", 0.8333, 1.0, 0.3653], ["N", 0.6667, 0.1667, 0.3653], ["N", 0.8333, 0.5, 0.3653], ["N", 0.0, 0.8333, 0.3653], ["N", 1.0, 0.3333, 0.3653], ["H", 0.3333, 1.0, 0.3434], ["H", 0.1667, 0.1667, 0.3434], ["H", 0.3333, 0.5, 0.3434], ["H", 0.5, 0.8333, 0.3434], ["H", 0.6667, 0.6667, 0.3434], ["H", 0.6667, 0.1667, 0.3434], ["H", 0.8333, 0.5, 0.3434], ["H", 0.0, 0.8333, 0.3434], ["H", 1.0, 0.3333, 0.3434], ["Ga", 0.0007, 0.4983, 1.0], ["Ga", 0.1578, 0.8265, 0.0006], ["Ga", 0.9998, 0.9999, 0.9994], ["Ga", 0.1688, 0.3381, 0.9994], ["Ga", 0.3348, 0.6769, 0.9995], ["Ga", 0.3323, 0.1682, 0.0004], ["Ga", 0.5001, 0.501, 0.0011], ["Ga", 0.6668, 0.8341, 0.002], ["Ga", 0.5007, 0.0027, 0.0016], ["Ga", 0.6683, 0.3355, 0.9996], ["Ga", 0.8298, 0.6695, 0.0003], ["Ga", 0.8339, 0.1651, 0.0003], ["N", 0.1643, 0.6653, 0.0143], ["N", 0.3284, 0.9981, 0.0126], ["N", 0.1657, 0.1695, 0.0132], ["N", 0.3332, 0.507, 0.0131], ["N", 0.5015, 0.8373, 0.0146], ["N", 0.4999, 0.3316, 0.014], ["N", 0.6638, 0.6648, 0.0148], ["N", 0.836, 0.001, 0.0144], ["N", 0.6671, 0.1683, 0.0142], ["N", 0.8348, 0.5025, 0.0131], ["N", 0.9967, 0.8343, 0.0147], ["N", 0.0017, 0.3334, 0.0133], ["Ga", 0.1664, 0.6663, 0.0558], ["Ga", 0.3323, 0.9997, 0.0554], ["Ga", 0.1661, 0.1669, 0.0554], ["Ga", 0.3332, 0.5013, 0.0553], ["Ga", 0.5, 0.8335, 0.0561], ["Ga", 0.5005, 0.3329, 0.0557], ["Ga", 0.6666, 0.6662, 0.0562], ["Ga", 0.8343, 0.0004, 0.0558], ["Ga", 0.6671, 0.1672, 0.0558], ["Ga", 0.8338, 0.5005, 0.0552], ["Ga", 0.9993, 0.8336, 0.0559], ["Ga", 0.0005, 0.3334, 0.0554], ["N", 0.0, 0.5, 0.0694], ["N", 0.1667, 0.8333, 0.0694], ["N", 0.0, 0.0, 0.0694], ["N", 0.1667, 0.3333, 0.0694], ["N", 0.3333, 0.6667, 0.0694], ["N", 0.3333, 0.1667, 0.0694], ["N", 0.5, 0.5, 0.0694], ["N", 0.6667, 0.8333, 0.0694], ["N", 0.5, 0.0, 0.0694], ["N", 0.6667, 0.3333, 0.0694], ["N", 0.8333, 0.6667, 0.0694], ["N", 0.8333, 0.1667, 0.0694], ["Ga", 0.0, 0.5, 0.1114], ["Ga", 0.1667, 0.8333, 0.1114], ["Ga", 0.0, 0.0, 0.1114], ["Ga", 0.1667, 0.3333, 0.1114], ["Ga", 0.3333, 0.6667, 0.1114], ["Ga", 0.3333, 0.1667, 0.1114], ["Ga", 0.5, 0.5, 0.1114], ["Ga", 0.6667, 0.8333, 0.1114], ["Ga", 0.5, 0.0, 0.1114], ["Ga", 0.6667, 0.3333, 0.1114], ["Ga", 0.8333, 0.6667, 0.1114], ["Ga", 0.8333, 0.1667, 0.1114], ["N", 0.1667, 0.6667, 0.1252], ["N", 0.3333, 1.0, 0.1252], ["N", 0.1667, 0.1667, 0.1252], ["N", 0.3333, 0.5, 0.1252], ["N", 0.5, 0.8333, 0.1252], ["N", 0.5, 0.3333, 0.1252], ["N", 0.6667, 0.6667, 0.1252], ["N", 0.8333, 1.0, 0.1252], ["N", 0.6667, 0.1667, 0.1252], ["N", 0.8333, 0.5, 0.1252], ["N", 0.0, 0.8333, 0.1252], ["N", 1.0, 0.3333, 0.1252], ["Ga", 0.1667, 0.6667, 0.1671], ["Ga", 0.3333, 1.0, 0.1671], ["Ga", 0.1667, 0.1667, 0.1671], ["Ga", 0.3333, 0.5, 0.1671], ["Ga", 0.5, 0.8333, 0.1671], ["Ga", 0.5, 0.3333, 0.1671], ["Ga", 0.6667, 0.6667, 0.1671], ["Ga", 0.8333, 1.0, 0.1671], ["Ga", 0.6667, 0.1667, 0.1671], ["Ga", 0.8333, 0.5, 0.1671], ["Ga", 0.0, 0.8333, 0.1671], ["Ga", 1.0, 0.3333, 0.1671], ["N", 0.0, 0.5, 0.1809], ["N", 0.1667, 0.8333, 0.1809], ["N", 0.0, 0.0, 0.1809], ["N", 0.1667, 0.3333, 0.1809], ["N", 0.3333, 0.6667, 0.1809], ["N", 0.3333, 0.1667, 0.1809], ["N", 0.5, 0.5, 0.1809], ["N", 0.6667, 0.8333, 0.1809], ["N", 0.5, 0.0, 0.1809], ["N", 0.6667, 0.3333, 0.1809], ["N", 0.8333, 0.6667, 0.1809], ["N", 0.8333, 0.1667, 0.1809], ["Ga", 0.0, 0.5, 0.2229], ["Ga", 0.1667, 0.8333, 0.2229], ["Ga", 0.0, 0.0, 0.2229], ["Ga", 0.1667, 0.3333, 0.2229], ["Ga", 0.3333, 0.6667, 0.2229], ["Ga", 0.3333, 0.1667, 0.2229], ["Ga", 0.5, 0.5, 0.2229], ["Ga", 0.6667, 0.8333, 0.2229], ["Ga", 0.5, 0.0, 0.2229], ["Ga", 0.6667, 0.3333, 0.2229], ["Ga", 0.8333, 0.6667, 0.2229], ["Ga", 0.8333, 0.1667, 0.2229], ["N", 0.1667, 0.6667, 0.2366], ["N", 0.3333, 1.0, 0.2366], ["N", 0.1667, 0.1667, 0.2366], ["N", 0.3333, 0.5, 0.2366], ["N", 0.5, 0.8333, 0.2366], ["N", 0.5, 0.3333, 0.2366], ["N", 0.6667, 0.6667, 0.2366], ["N", 0.8333, 1.0, 0.2366], ["N", 0.6667, 0.1667, 0.2366], ["N", 0.8333, 0.5, 0.2366], ["N", 0.0, 0.8333, 0.2366], ["N", 1.0, 0.3333, 0.2366], ["H", 0.3333, 1.0, 0.2585], ["H", 0.1667, 0.1667, 0.2585], ["H", 0.3333, 0.5, 0.2585], ["H", 0.5, 0.8333, 0.2585], ["H", 0.6667, 0.6667, 0.2585], ["H", 0.6667, 0.1667, 0.2585], ["H", 0.8333, 0.5, 0.2585], ["H", 0.0, 0.8333, 0.2585], ["H", 1.0, 0.3333, 0.2585], ["O", 0.8707, 0.6828, 0.7423], ["Si", 0.4097, 0.2203, 0.7165], ["O", 0.7656, 0.7305, 0.7883], ["Si", 0.8218, 0.6281, 0.7742], ["O", 0.4364, 0.7681, 0.7345], ["O", 0.9987, 0.4895, 0.6428], ["O", 0.1159, 0.3004, 0.8987], ["O", 0.5027, 0.1492, 0.8143], ["O", 0.1094, 0.507, 0.6993], ["O", 0.4794, 0.465, 0.9629], ["O", 0.5028, 0.9995, 0.6412], ["O", 0.5016, 0.0129, 0.9609], ["O", 0.0321, 0.4217, 0.8014], ["O", 0.1739, 0.0975, 0.9013], ["Zr", 0.8657, 0.7242, 0.8738], ["O", 0.3647, 0.3497, 0.9144], ["O", 0.7225, 0.4591, 0.7779], ["Zr", 0.3374, 0.3495, 0.6642], ["O", 0.7234, 0.8681, 0.6402], ["Si", 0.2225, 0.4671, 0.7114], ["O", 0.68, 0.8284, 0.9637], ["O", 0.7344, 0.1618, 0.7921], ["O", 0.838, 0.0143, 0.9106], ["O", 0.5552, 0.2861, 0.8604], ["O", 0.1564, 0.2383, 0.7989], ["Zr", 0.5041, 0.7094, 0.8943], ["Zr", 0.0103, 0.3427, 0.6689], ["O", 0.8903, 0.935, 0.7499], ["O", 0.2425, 0.4424, 0.7445], ["Zr", 0.4167, 0.9332, 0.724], ["O", 0.8844, 0.1465, 0.6419], ["O", 0.1708, 0.3208, 0.6935], ["Si", 0.8021, 0.891, 0.7792], ["O", 0.8943, 0.3255, 0.9084], ["O", 0.9888, 0.8153, 0.9137], ["O", 0.3739, 0.5559, 0.8012], ["Zr", 0.969, 0.6433, 0.6654], ["O", 0.6814, 0.3253, 0.9605], ["O", 0.7459, 0.1505, 0.8551], ["Zr", 0.1244, 0.4622, 0.9252], ["O", 0.306, 0.8982, 0.9206], ["O", 0.6592, 0.8982, 0.7753], ["O", 0.8778, 0.9829, 0.6876], ["O", 0.3029, 0.2943, 0.8597], ["O", 0.3051, 0.1677, 0.6432], ["O", 0.4753, 0.4887, 0.6404], ["Zr", 0.7504, 0.3716, 0.8779], ["Si", 0.4996, 0.7248, 0.7072], ["Si", 0.6051, 0.0017, 0.7872], ["O", 0.3192, 0.9024, 0.6825], ["O", 0.5133, 0.0331, 0.7639], ["Si", 0.8648, 0.9938, 0.6536], ["O", 0.315, 0.9679, 0.8624], ["O", 0.0131, 0.8236, 0.6899], ["O", 0.8237, 0.2679, 0.6865], ["O", 0.0086, 0.9865, 0.9592], ["O", 0.6219, 0.1756, 0.899], ["O", 0.8291, 0.1602, 0.9616], ["Zr", 0.1609, 0.8371, 0.7804], ["O", 0.2601, 0.1154, 0.7023], ["Zr", 0.6799, 0.3236, 0.6825], ["O", 0.1435, 0.8257, 0.6404], ["Zr", 0.1631, 0.9775, 0.9346], ["Zr", 0.6889, 0.1789, 0.9395], ["O", 0.0153, 0.5003, 0.9597], ["Zr", 0.5036, 0.4311, 0.8441], ["O", 0.8477, 0.6566, 0.6392], ["O", 0.7163, 0.548, 0.8537], ["O", 0.0376, 0.7071, 0.8586], ["O", 0.338, 0.7181, 0.6422], ["O", 0.8897, 0.0084, 0.8038], ["O", 0.4866, 0.3538, 0.6951], ["Zr", 0.2304, 0.7759, 0.879], ["Zr", 0.8976, 0.1689, 0.8854], ["O", 0.3086, 0.1806, 0.9594], ["Zr", 0.0464, 0.5794, 0.8244], ["Si", 0.343, 0.3412, 0.9487], ["Zr", 0.8979, 0.2453, 0.8193], ["O", 0.009, 0.9958, 0.6412], ["O", 0.2414, 0.8864, 0.7419], ["Zr", 0.3086, 0.3821, 0.7787], ["O", 0.442, 0.8221, 0.868], ["O", 0.4876, 0.6109, 0.8546], ["Si", 0.2383, 0.2587, 0.8916], ["O", 0.3797, 0.5681, 0.6969], ["O", 0.8146, 0.518, 0.6908], ["O", 0.2122, 0.6154, 0.8506], ["O", 0.1645, 0.9846, 0.8025], ["O", 0.4727, 0.3714, 0.8029], ["O", 0.3328, 0.7332, 0.9622], ["O", 0.3221, 0.5779, 0.9112], ["Zr", 0.9545, 0.6291, 0.9379], ["O", 0.5246, 0.9237, 0.8172], ["O", 0.1055, 0.6233, 0.9102], ["Zr", 0.8165, 0.8543, 0.936], ["Zr", 0.556, 0.2629, 0.7807], ["O", 0.4076, 0.261, 0.7509], ["Zr", 0.8515, 0.8226, 0.7145], ["Zr", 0.066, 0.0615, 0.8261], ["O", 0.6539, 0.32, 0.6421], ["Zr", 0.3931, 0.705, 0.8269], ["O", 0.8276, 0.6778, 0.9606], ["O", 0.513, 0.8516, 0.6857], ["O", 0.9456, 0.9037, 0.8537], ["Zr", 0.5146, 0.0723, 0.8529], ["O", 0.5193, 0.1587, 0.714], ["O", 0.2387, 0.7423, 0.8032], ["Si", 0.4132, 0.8617, 0.6599], ["O", 0.5288, 0.8658, 0.9212], ["O", 0.1723, 0.3491, 0.6407], ["O", 0.1189, 0.8091, 0.9617], ["O", 0.8886, 0.4072, 0.8451], ["Si", 0.4109, 0.8671, 0.9412], ["O", 0.6441, 0.7283, 0.7119], ["O", 0.2038, 0.3574, 0.9583], ["O", 0.7023, 0.7299, 0.9009], ["Zr", 0.176, 0.9804, 0.6679], ["O", 0.8222, 0.5387, 0.9041], ["O", 0.0033, 0.1906, 0.848], ["O", 0.9682, 0.669, 0.7929]]}, "structure_after_r2scan": {"lattice_angstrom": [[9.567, 5.524, 0.0], [-9.567, 5.524, 0.0], [0.0, 0.0, 46.616]], "sites_fractional": [["Ga", 0.9979, 0.4968, 0.6018], ["Ga", 0.1629, 0.8281, 0.601], ["Ga", 0.0038, 0.9988, 0.6004], ["Ga", 0.1672, 0.3358, 0.601], ["Ga", 0.3345, 0.671, 0.6031], ["Ga", 0.3321, 0.1662, 0.6029], ["Ga", 0.4985, 0.4998, 0.6017], ["Ga", 0.6707, 0.8335, 0.6016], ["Ga", 0.5028, 0.9995, 0.6021], ["Ga", 0.6658, 0.332, 0.6037], ["Ga", 0.8319, 0.6647, 0.6005], ["Ga", 0.8365, 0.1606, 0.6026], ["N", 0.1647, 0.6631, 0.5882], ["N", 0.3327, 0.9989, 0.5893], ["N", 0.1682, 0.1682, 0.588], ["N", 0.3331, 0.5044, 0.5882], ["N", 0.5034, 0.8334, 0.5882], ["N", 0.499, 0.3308, 0.5888], ["N", 0.6651, 0.6646, 0.5881], ["N", 0.8375, 0.9994, 0.5871], ["N", 0.671, 0.1664, 0.5896], ["N", 0.8316, 0.4959, 0.5881], ["N", 0.9994, 0.8318, 0.587], ["N", 0.9974, 0.3306, 0.5884], ["Ga", 0.1666, 0.6659, 0.5463], ["Ga", 0.3334, 0.0003, 0.5468], ["Ga", 0.1672, 0.167, 0.5462], ["Ga", 0.3335, 0.5014, 0.5465], ["Ga", 0.5004, 0.8331, 0.5465], ["Ga", 0.5, 0.3328, 0.5468], ["Ga", 0.6662, 0.6665, 0.5462], ["Ga", 0.8338, 0.0002, 0.5458], ["Ga", 0.6677, 0.167, 0.5471], ["Ga", 0.8329, 0.4989, 0.5464], ["Ga", 0.9998, 0.8331, 0.5457], ["Ga", 0.9993, 0.3328, 0.5464], ["N", 0.0, 0.5, 0.5324], ["N", 0.1667, 0.8333, 0.5324], ["N", 0.0, 0.0, 0.5324], ["N", 0.1667, 0.3333, 0.5324], ["N", 0.3333, 0.6667, 0.5324], ["N", 0.3333, 0.1667, 0.5324], ["N", 0.5, 0.5, 0.5324], ["N", 0.6667, 0.8333, 0.5324], ["N", 0.5, 0.0, 0.5324], ["N", 0.6667, 0.3333, 0.5324], ["N", 0.8333, 0.6667, 0.5324], ["N", 0.8333, 0.1667, 0.5324], ["Ga", 0.0, 0.5, 0.4905], ["Ga", 0.1667, 0.8333, 0.4905], ["Ga", 0.0, 0.0, 0.4905], ["Ga", 0.1667, 0.3333, 0.4905], ["Ga", 0.3333, 0.6667, 0.4905], ["Ga", 0.3333, 0.1667, 0.4905], ["Ga", 0.5, 0.5, 0.4905], ["Ga", 0.6667, 0.8333, 0.4905], ["Ga", 0.5, 0.0, 0.4905], ["Ga", 0.6667, 0.3333, 0.4905], ["Ga", 0.8333, 0.6667, 0.4905], ["Ga", 0.8333, 0.1667, 0.4905], ["N", 0.1667, 0.6667, 0.4767], ["N", 0.3333, 1.0, 0.4767], ["N", 0.1667, 0.1667, 0.4767], ["N", 0.3333, 0.5, 0.4767], ["N", 0.5, 0.8333, 0.4767], ["N", 0.5, 0.3333, 0.4767], ["N", 0.6667, 0.6667, 0.4767], ["N", 0.8333, 1.0, 0.4767], ["N", 0.6667, 0.1667, 0.4767], ["N", 0.8333, 0.5, 0.4767], ["N", 0.0, 0.8333, 0.4767], ["N", 1.0, 0.3333, 0.4767], ["Ga", 0.1667, 0.6667, 0.4347], ["Ga", 0.3333, 1.0, 0.4347], ["Ga", 0.1667, 0.1667, 0.4347], ["Ga", 0.3333, 0.5, 0.4347], ["Ga", 0.5, 0.8333, 0.4347], ["Ga", 0.5, 0.3333, 0.4347], ["Ga", 0.6667, 0.6667, 0.4347], ["Ga", 0.8333, 1.0, 0.4347], ["Ga", 0.6667, 0.1667, 0.4347], ["Ga", 0.8333, 0.5, 0.4347], ["Ga", 0.0, 0.8333, 0.4347], ["Ga", 1.0, 0.3333, 0.4347], ["N", 0.0, 0.5, 0.421], ["N", 0.1667, 0.8333, 0.421], ["N", 0.0, 0.0, 0.421], ["N", 0.1667, 0.3333, 0.421], ["N", 0.3333, 0.6667, 0.421], ["N", 0.3333, 0.1667, 0.421], ["N", 0.5, 0.5, 0.421], ["N", 0.6667, 0.8333, 0.421], ["N", 0.5, 0.0, 0.421], ["N", 0.6667, 0.3333, 0.421], ["N", 0.8333, 0.6667, 0.421], ["N", 0.8333, 0.1667, 0.421], ["Ga", 0.0, 0.5, 0.379], ["Ga", 0.1667, 0.8333, 0.379], ["Ga", 0.0, 0.0, 0.379], ["Ga", 0.1667, 0.3333, 0.379], ["Ga", 0.3333, 0.6667, 0.379], ["Ga", 0.3333, 0.1667, 0.379], ["Ga", 0.5, 0.5, 0.379], ["Ga", 0.6667, 0.8333, 0.379], ["Ga", 0.5, 0.0, 0.379], ["Ga", 0.6667, 0.3333, 0.379], ["Ga", 0.8333, 0.6667, 0.379], ["Ga", 0.8333, 0.1667, 0.379], ["N", 0.1667, 0.6667, 0.3653], ["N", 0.3333, 1.0, 0.3653], ["N", 0.1667, 0.1667, 0.3653], ["N", 0.3333, 0.5, 0.3653], ["N", 0.5, 0.8333, 0.3653], ["N", 0.5, 0.3333, 0.3653], ["N", 0.6667, 0.6667, 0.3653], ["N", 0.8333, 1.0, 0.3653], ["N", 0.6667, 0.1667, 0.3653], ["N", 0.8333, 0.5, 0.3653], ["N", 0.0, 0.8333, 0.3653], ["N", 1.0, 0.3333, 0.3653], ["H", 0.3333, 1.0, 0.3434], ["H", 0.1667, 0.1667, 0.3434], ["H", 0.3333, 0.5, 0.3434], ["H", 0.5, 0.8333, 0.3434], ["H", 0.6667, 0.6667, 0.3434], ["H", 0.6667, 0.1667, 0.3434], ["H", 0.8333, 0.5, 0.3434], ["H", 0.0, 0.8333, 0.3434], ["H", 1.0, 0.3333, 0.3434], ["Ga", 0.0014, 0.4999, 0.0005], ["Ga", 0.1597, 0.8294, 0.0007], ["Ga", 0.9999, 0.0005, 0.999], ["Ga", 0.1684, 0.3387, 0.9992], ["Ga", 0.3351, 0.6775, 0.999], ["Ga", 0.3331, 0.1696, 0.9997], ["Ga", 0.5004, 0.5009, 0.0001], ["Ga", 0.668, 0.8346, 0.0011], ["Ga", 0.5023, 0.0031, 0.0006], ["Ga", 0.6697, 0.3323, 0.9976], ["Ga", 0.83, 0.67, 0.0006], ["Ga", 0.835, 0.1646, 0.0017], ["N", 0.166, 0.6676, 0.0143], ["N", 0.3311, 0.0007, 0.0122], ["N", 0.1667, 0.1704, 0.0128], ["N", 0.3338, 0.5072, 0.0127], ["N", 0.5024, 0.8376, 0.0141], ["N", 0.5024, 0.3321, 0.0129], ["N", 0.6628, 0.665, 0.0144], ["N", 0.8366, 0.9994, 0.0147], ["N", 0.6678, 0.1675, 0.0142], ["N", 0.8332, 0.5008, 0.0128], ["N", 0.9978, 0.8357, 0.0147], ["N", 0.0026, 0.3346, 0.0136], ["Ga", 0.1668, 0.6667, 0.0558], ["Ga", 0.3329, 0.0002, 0.0552], ["Ga", 0.166, 0.1669, 0.0552], ["Ga", 0.3334, 0.5015, 0.055], ["Ga", 0.5003, 0.8337, 0.0557], ["Ga", 0.5011, 0.3331, 0.0551], ["Ga", 0.6661, 0.6663, 0.0559], ["Ga", 0.8342, 0.9997, 0.0559], ["Ga", 0.6667, 0.1672, 0.0557], ["Ga", 0.8329, 0.4998, 0.055], ["Ga", 0.9994, 0.8339, 0.0559], ["Ga", 0.0009, 0.3337, 0.0557], ["N", 0.0, 0.5, 0.0694], ["N", 0.1667, 0.8333, 0.0694], ["N", 0.0, 0.0, 0.0694], ["N", 0.1667, 0.3333, 0.0694], ["N", 0.3333, 0.6667, 0.0694], ["N", 0.3333, 0.1667, 0.0694], ["N", 0.5, 0.5, 0.0694], ["N", 0.6667, 0.8333, 0.0694], ["N", 0.5, 0.0, 0.0694], ["N", 0.6667, 0.3333, 0.0694], ["N", 0.8333, 0.6667, 0.0694], ["N", 0.8333, 0.1667, 0.0694], ["Ga", 0.0, 0.5, 0.1114], ["Ga", 0.1667, 0.8333, 0.1114], ["Ga", 0.0, 0.0, 0.1114], ["Ga", 0.1667, 0.3333, 0.1114], ["Ga", 0.3333, 0.6667, 0.1114], ["Ga", 0.3333, 0.1667, 0.1114], ["Ga", 0.5, 0.5, 0.1114], ["Ga", 0.6667, 0.8333, 0.1114], ["Ga", 0.5, 0.0, 0.1114], ["Ga", 0.6667, 0.3333, 0.1114], ["Ga", 0.8333, 0.6667, 0.1114], ["Ga", 0.8333, 0.1667, 0.1114], ["N", 0.1667, 0.6667, 0.1252], ["N", 0.3333, 1.0, 0.1252], ["N", 0.1667, 0.1667, 0.1252], ["N", 0.3333, 0.5, 0.1252], ["N", 0.5, 0.8333, 0.1252], ["N", 0.5, 0.3333, 0.1252], ["N", 0.6667, 0.6667, 0.1252], ["N", 0.8333, 1.0, 0.1252], ["N", 0.6667, 0.1667, 0.1252], ["N", 0.8333, 0.5, 0.1252], ["N", 0.0, 0.8333, 0.1252], ["N", 1.0, 0.3333, 0.1252], ["Ga", 0.1667, 0.6667, 0.1671], ["Ga", 0.3333, 1.0, 0.1671], ["Ga", 0.1667, 0.1667, 0.1671], ["Ga", 0.3333, 0.5, 0.1671], ["Ga", 0.5, 0.8333, 0.1671], ["Ga", 0.5, 0.3333, 0.1671], ["Ga", 0.6667, 0.6667, 0.1671], ["Ga", 0.8333, 1.0, 0.1671], ["Ga", 0.6667, 0.1667, 0.1671], ["Ga", 0.8333, 0.5, 0.1671], ["Ga", 0.0, 0.8333, 0.1671], ["Ga", 1.0, 0.3333, 0.1671], ["N", 0.0, 0.5, 0.1809], ["N", 0.1667, 0.8333, 0.1809], ["N", 0.0, 0.0, 0.1809], ["N", 0.1667, 0.3333, 0.1809], ["N", 0.3333, 0.6667, 0.1809], ["N", 0.3333, 0.1667, 0.1809], ["N", 0.5, 0.5, 0.1809], ["N", 0.6667, 0.8333, 0.1809], ["N", 0.5, 0.0, 0.1809], ["N", 0.6667, 0.3333, 0.1809], ["N", 0.8333, 0.6667, 0.1809], ["N", 0.8333, 0.1667, 0.1809], ["Ga", 0.0, 0.5, 0.2229], ["Ga", 0.1667, 0.8333, 0.2229], ["Ga", 0.0, 0.0, 0.2229], ["Ga", 0.1667, 0.3333, 0.2229], ["Ga", 0.3333, 0.6667, 0.2229], ["Ga", 0.3333, 0.1667, 0.2229], ["Ga", 0.5, 0.5, 0.2229], ["Ga", 0.6667, 0.8333, 0.2229], ["Ga", 0.5, 0.0, 0.2229], ["Ga", 0.6667, 0.3333, 0.2229], ["Ga", 0.8333, 0.6667, 0.2229], ["Ga", 0.8333, 0.1667, 0.2229], ["N", 0.1667, 0.6667, 0.2366], ["N", 0.3333, 1.0, 0.2366], ["N", 0.1667, 0.1667, 0.2366], ["N", 0.3333, 0.5, 0.2366], ["N", 0.5, 0.8333, 0.2366], ["N", 0.5, 0.3333, 0.2366], ["N", 0.6667, 0.6667, 0.2366], ["N", 0.8333, 1.0, 0.2366], ["N", 0.6667, 0.1667, 0.2366], ["N", 0.8333, 0.5, 0.2366], ["N", 0.0, 0.8333, 0.2366], ["N", 1.0, 0.3333, 0.2366], ["H", 0.3333, 1.0, 0.2585], ["H", 0.1667, 0.1667, 0.2585], ["H", 0.3333, 0.5, 0.2585], ["H", 0.5, 0.8333, 0.2585], ["H", 0.6667, 0.6667, 0.2585], ["H", 0.6667, 0.1667, 0.2585], ["H", 0.8333, 0.5, 0.2585], ["H", 0.0, 0.8333, 0.2585], ["H", 1.0, 0.3333, 0.2585], ["O", 0.9129, 0.6986, 0.75], ["Si", 0.3931, 0.2083, 0.7169], ["O", 0.7349, 0.7026, 0.7861], ["Si", 0.8084, 0.6104, 0.7765], ["O", 0.4264, 0.7546, 0.7337], ["O", 0.991, 0.4846, 0.6426], ["O", 0.1025, 0.3039, 0.8962], ["O", 0.532, 0.1641, 0.8143], ["O", 0.1008, 0.4984, 0.6993], ["O", 0.4758, 0.4643, 0.9616], ["O", 0.503, 0.9924, 0.6412], ["O", 0.5088, 0.0091, 0.96], ["O", 0.9889, 0.3942, 0.8043], ["O", 0.1615, 0.0972, 0.9005], ["Zr", 0.8573, 0.7153, 0.876], ["O", 0.3507, 0.3488, 0.9132], ["O", 0.699, 0.445, 0.7721], ["Zr", 0.3276, 0.3444, 0.6639], ["O", 0.7162, 0.8604, 0.6397], ["Si", 0.2103, 0.4539, 0.7116], ["O", 0.6842, 0.8382, 0.9625], ["O", 0.7319, 0.1306, 0.7858], ["O", 0.8221, 0.0396, 0.9097], ["O", 0.5401, 0.2739, 0.8633], ["O", 0.1112, 0.2153, 0.7973], ["Zr", 0.4978, 0.7019, 0.8925], ["Zr", 0.001, 0.3366, 0.6687], ["O", 0.859, 0.914, 0.7486], ["O", 0.2264, 0.4266, 0.7446], ["Zr", 0.4003, 0.9176, 0.7246], ["O", 0.8764, 0.1383, 0.6428], ["O", 0.1562, 0.3082, 0.6932], ["Si", 0.7738, 0.8642, 0.7785], ["O", 0.8911, 0.3294, 0.9132], ["O", 0.986, 0.823, 0.9141], ["O", 0.3441, 0.5321, 0.8013], ["Zr", 0.9557, 0.6333, 0.6653], ["O", 0.685, 0.3045, 0.9589], ["O", 0.7431, 0.1172, 0.8444], ["Zr", 0.1158, 0.4618, 0.9251], ["O", 0.3064, 0.9003, 0.9202], ["O", 0.6274, 0.8646, 0.7759], ["O", 0.8635, 0.9639, 0.6878], ["O", 0.2901, 0.2883, 0.8588], ["O", 0.2973, 0.1604, 0.6433], ["O", 0.4673, 0.4806, 0.6402], ["Zr", 0.7373, 0.3802, 0.8819], ["Si", 0.4903, 0.71, 0.7069], ["Si", 0.5866, 0.9829, 0.7857], ["O", 0.3168, 0.8969, 0.6817], ["O", 0.4944, 0.0199, 0.7633], ["Si", 0.8562, 0.9838, 0.6537], ["O", 0.3196, 0.9615, 0.8608], ["O", 0.006, 0.8141, 0.6898], ["O", 0.8154, 0.27, 0.6864], ["O", 0.008, 0.9928, 0.9585], ["O", 0.656, 0.1632, 0.8924], ["O", 0.8397, 0.1506, 0.9631], ["Zr", 0.1118, 0.7901, 0.7774], ["O", 0.2457, 0.0979, 0.7027], ["Zr", 0.6685, 0.3213, 0.6835], ["O", 0.133, 0.8144, 0.6404], ["Zr", 0.1632, 0.9821, 0.9339], ["Zr", 0.7116, 0.1667, 0.9378], ["O", 0.0162, 0.5069, 0.9607], ["Zr", 0.4895, 0.4151, 0.8445], ["O", 0.8376, 0.6504, 0.6391], ["O", 0.7078, 0.5347, 0.8561], ["O", 0.0332, 0.7024, 0.8609], ["O", 0.3325, 0.7123, 0.6414], ["O", 0.8711, 0.9776, 0.8028], ["O", 0.4688, 0.3419, 0.6953], ["Zr", 0.2292, 0.772, 0.8792], ["Zr", 0.8773, 0.1855, 0.8802], ["O", 0.3059, 0.182, 0.9584], ["Zr", 0.0214, 0.5522, 0.8291], ["Si", 0.3367, 0.3418, 0.9478], ["Zr", 0.8978, 0.1939, 0.8116], ["O", 0.002, 0.9893, 0.6414], ["O", 0.2219, 0.8539, 0.7415], ["Zr", 0.2815, 0.36, 0.7795], ["O", 0.4377, 0.8101, 0.8657], ["O", 0.4797, 0.5966, 0.8533], ["Si", 0.2212, 0.2577, 0.8906], ["O", 0.3681, 0.5522, 0.6968], ["O", 0.7988, 0.5201, 0.6922], ["O", 0.2024, 0.605, 0.8514], ["O", 0.1332, 0.9506, 0.7986], ["O", 0.447, 0.3482, 0.8029], ["O", 0.3317, 0.7311, 0.9614], ["O", 0.3143, 0.5778, 0.9092], ["Zr", 0.957, 0.6378, 0.9398], ["O", 0.4976, 0.9105, 0.815], ["O", 0.1008, 0.625, 0.9109], ["Zr", 0.8201, 0.8834, 0.9337], ["Zr", 0.5385, 0.2507, 0.779], ["O", 0.3821, 0.2468, 0.7506], ["Zr", 0.8418, 0.8084, 0.714], ["Zr", 0.053, 0.033, 0.8263], ["O", 0.6509, 0.3214, 0.6428], ["Zr", 0.3708, 0.6917, 0.8251], ["O", 0.8266, 0.6781, 0.9615], ["O", 0.5071, 0.8355, 0.6848], ["O", 0.9331, 0.8835, 0.852], ["Zr", 0.5236, 0.0682, 0.8521], ["O", 0.5068, 0.152, 0.7151], ["O", 0.2002, 0.7056, 0.8021], ["Si", 0.411, 0.8541, 0.6598], ["O", 0.5231, 0.8606, 0.9193], ["O", 0.1644, 0.3445, 0.6403], ["O", 0.1228, 0.8186, 0.9618], ["O", 0.8873, 0.3935, 0.8574], ["Si", 0.4107, 0.8656, 0.9405], ["O", 0.6337, 0.7086, 0.7115], ["O", 0.1991, 0.3582, 0.9578], ["O", 0.7068, 0.7444, 0.9001], ["Zr", 0.1692, 0.9705, 0.6675], ["O", 0.8166, 0.5488, 0.9072], ["O", 0.9932, 0.1624, 0.8479], ["O", 0.9261, 0.6309, 0.8007]]}, "definitions": "The barrier for holes is the channel's valence edge less the insulator's, and that for electrons is the insulator's conduction edge less the channel's. By our own rule, the glass's valence edge passes over one filled level for every 20 anions, which in oxides usually puts it 0.2 to 0.7 eV under the highest, and with nitrogen can put it further. Its conduction edge passes over up to as many empty levels that are spread over fewer than ten atoms.", "run_times": ["r²SCAN and HSE06 on the channel's crystal (4 atoms): 11 s on 16 vCPUs (Intel Xeon).", "melt, quench and vibrations of the glass with PET-MAD, 6 runs (102 atoms): 1,764 to 1,959 s each on 4 vCPUs (AMD EPYC).", "r²SCAN relaxation of the glass in the DFT code, 6 runs (102 atoms): 129 to 312 s each on 16 vCPUs (AMD EPYC, Intel Xeon).", "levels of the glass in the DFT code, once with HSE06 and twice with dielectric-dependent PBE0, 6 runs (102 atoms): 191 to 314 s each on 16 vCPUs (AMD EPYC, Intel Xeon).", "melt and quench of the insulator on the channel with PET-MAD, 10 runs (288 atoms): 679 to 1,667 s each on 16 vCPUs (AMD EPYC, Intel Xeon).", "r²SCAN relaxation of the stack in the DFT code, 10 runs (378 atoms): 365 to 804 s each on 16 vCPUs (AMD EPYC, Intel Xeon)."]}